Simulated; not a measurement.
{"formula": "ScMgGe", "space_group": "Pnma", "property": "magnetic ground state among collinear orders", "method": {"name": "r²SCAN", "program": "dft", "known_error": "On metals with no moment on V to Ni or in an f shell in our tests, it told rightly whether a magnet has a net moment or is an antiferromagnet in 4 of 7, gave moments to 7 of 18 that have no magnetic order, and made weak magnets' moments several times too large. Its competing phases and elements may have used any of our builds. Put on one zero, their energies agreed within 0.13 meV per atom in nine of ten, but about one magnetic run in fifty ended in another state."}, "notes": ["The moments are spins alone, and a site's is that within a sphere whose radius is about 0.4 of its atom's shortest bond.", "The polarisation is averaged over about 0.1 eV."], "caution": "Some of these results are doubtful; see the notes after them.", "structure": {"cell": {"a": 6.858, "b": 4.082, "c": 8.367}, "sites": [["Sc", "4c", 0.0347, 0.25, 0.1707], ["Mg", "4c", 0.1435, 0.25, 0.5599], ["Ge", "4c", 0.251, 0.25, 0.8701]], "relaxed_in": "r²SCAN", "starting_structure": "a calculated one from the Alexandria database"}, "values": {"magnetic_order": "ferromagnetic", "kind_of_order_is_decided_in_this_method": true, "net_moment_μB_per_formula_unit": 0.44, "magnetisation_T": 0.087, "site_moments_μB": {"Sc": 0.21}, "spin_polarisation_at_fermi_level_percent": 11, "list_of_orders": [{"order": "parallel spins", "energy_meV_per_magnetic_atom": 0}, {"order": "spins opposed in half of the Sc–Sc pairs at 3.68 Å (0.2 μB on only half of the Sc)", "energy_meV_per_magnetic_atom": 6.3}, {"order": "no moments", "energy_meV_per_magnetic_atom": 9.9}]}, "ground_state": {"method": "r²SCAN", "program": "dft", "energy_above_hull_meV_per_atom": 33}, "notes_on_the_results": {"notes": ["By their coarse meshes of k-points, the list's energies can be several meV off.", "DFT often gives a metal weak moments that the real one lacks, so this one's may not be real.", "This is the lowest state found from ten collinear starts. The list's distances and energies, per Sc, are from rougher runs with fewer k-points, on the structure relaxed from parallel spins. With the full k-points, and relaxed only where that promised a gain, the best other state lies 4.2 meV per Sc higher."]}}